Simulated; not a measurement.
{"formula": "Lu3Ir3Ga8", "space_group": "Immm", "property": "electric field gradients and quadrupole couplings", "method": {"name": "r²SCAN", "program": "dft", "known_error": "These runs use's own PAW data, which differ from the ground state's."}, "notes": ["The gradients are for atoms at rest. Vzz is the tensor's principal value of largest size. A coupling is the size of eQVzz/h, for the isotope's tabulated quadrupole moment Q (Stone, IAEA, INDC(NDS)-0833, 2021). A site's number counts its element's sites in the structure's order.", "Spin–orbit coupling is left out, which can move the gradients at and beside Lu and Ir. In our tests it moved some heavy elements' by next to nothing, and Bi's in Bi₂Se₃ by over half."], "caution": "Some of these results are doubtful; see the notes after them.", "values": {"sites": {"Lu1": {"Vzz_1e21_V_per_m2": -7.04, "asymmetry": 0.03, "isotope": "175Lu", "quadrupole_coupling_size_MHz": 594, "highest_NQR_line_MHz": 127}, "Lu2": {"Vzz_1e21_V_per_m2": -10.9, "asymmetry": 0.87, "isotope": "175Lu", "quadrupole_coupling_size_MHz": 920, "highest_NQR_line_MHz": 181}, "Ir1": {"Vzz_1e21_V_per_m2": -6.62, "asymmetry": 0.26, "Vzz_axis": "along b", "isotope": "191Ir", "quadrupole_coupling_size_MHz": 131, "highest_NQR_line_MHz": 66.0}, "Ir2": {"Vzz_1e21_V_per_m2": -6.51, "asymmetry": 0.24, "Vzz_axis": "along c", "isotope": "191Ir", "quadrupole_coupling_size_MHz": 128, "highest_NQR_line_MHz": 64.8}, "Ga1": {"Vzz_1e21_V_per_m2": -3.17, "asymmetry": 0.48, "isotope": "69Ga", "quadrupole_coupling_size_MHz": 13.1, "highest_NQR_line_MHz": 6.79}, "Ga2": {"Vzz_1e21_V_per_m2": -7.14, "asymmetry": 0.08, "isotope": "69Ga", "quadrupole_coupling_size_MHz": 29.5, "highest_NQR_line_MHz": 14.8}}}, "structure": {"cell": {"a": 4.122, "b": 9.687, "c": 12.214}, "sites": [["Lu", "2a", 0, 0, 0], ["Lu", "4i", 0, 0, 0.3328], ["Ir", "2d", 0.5, 0, 0.5], ["Ir", "4h", 0, 0.2236, 0.5], ["Ga", "8l", 0, 0.2848, 0.1241], ["Ga", "8l", 0, 0.3715, 0.3287]], "relaxed_in": "r²SCAN", "starting_structure": "a calculated one from the Materials Project"}, "ground_state": {"method": "r²SCAN", "program": "dft", "energy_above_hull_meV_per_atom": 73, "magnetic_order": "none"}, "notes_on_the_results": {"notes": ["By Löwdin's projections in the DFT code, Ir1's d orbitals hold 8.04 electrons, and dxy + dx²−y² − (dxz + dyz)/2 − dz² is +0.09, with z along the axis of Vzz; Ir2's d orbitals hold 8.08 electrons, and dxy + dx²−y² − (dxz + dyz)/2 − dz² is −0.02, with z along the axis of Vzz. These counts move charge from anions to cations, so they compare only between sites with like neighbours, and to about 0.03 electron. A positive imbalance makes Vzz more positive, but uneven p orbitals, which aren't counted, often outweigh it.", "The gradient at Ir1 and Ir2 is less sure than the known error says.", "At Lu1, Lu2, Ga1 and Ga2, a coarser mesh of k-points may change the gradient by up to a quarter, or by 0.04 × 10²¹ V/m² where it is small.", "Where the asymmetry is near 1, Vzz's sign and axis say little."]}, "run_times": {"this_property": ["r²SCAN single point with electric field gradients (14 atoms, 768 k-points): 4.0 min on 4 vCPUs (Intel Xeon).", "r²SCAN single point with electric field gradients on a coarser k-mesh as a check (14 atoms, 375 k-points): 1.8 min on 4 vCPUs (Intel Xeon).", "r²SCAN single point (14 atoms, 375 k-points): 29 s on 16 vCPUs (AMD EPYC).", "Together these used 31 vCPU-minutes."]}}